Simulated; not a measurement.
{"formula": "Na3Sr3Bi2Sb", "space_group": "P-62m", "property": "orbital make-up of the electronic states", "method": {"name": "r²SCAN+rVV10, with Löwdin's projections of the states", "program": "our DFT code", "known_error": "In our tests on 61 crystals, our DFT code and VASP agreed within 0.05 eV on a centre and 1 point on a share nine times in ten, but another choice of orbitals often changes a share by 10 to 60% of itself, and typically moves a centre by 0.1 eV, or by 0.3 for an early metal's d and 0.7 for a metal's p."}, "notes": ["Our DFT code projects the states on free atoms' orbitals, made orthogonal by Löwdin's method, and our own script averages over energy, so counts and shares are approximate.", "A shell's centre is the mean energy of the middle 80% of its filled states, over all its element's atoms, and its marks are the means around their 10% and 90% points. Its count includes its share of the bonds, so a formally empty shell has one too.", "Energies are from the valence-band top, and states are counted down to −17 eV. A shell may have gaps between its marks, so its centre is a mean and needn't be a level. Weight in a distant band can pull a mark far out, and the centre too.", "The shares of the highest filled and the lowest empty state are means over any states that are degenerate with them. Those within 0.3 eV can differ, since a flatter band nearby can outweigh that state.", "The empty d shell of Sr is projected on for the shares, and not for the counts.", "The d shell of Sr is wide enough to take in part of the neighbours' states, so its weight in the filled states can be too high.", "These states are calculated without spin–orbit coupling, which would split Bi 6p and Sb 5p, and could mix or swap the make-up of the band edges.", "The remaining notes are on the crystal's structure and ground state.", "The ground state's two gaps alone don't show whether spin–orbit coupling has inverted the bands.", "Without spin–orbit coupling, the gap in r²SCAN+rVV10 of a compound of Pb, Bi or Po can be far wider than the real one, as it is in PbTe and Bi₂Te₃.", "With spin–orbit coupling a gap in r²SCAN+rVV10 is usually too narrow, unless the bands are inverted, so it needn't be nearer the real one than the gap without."], "caution": "Some of these results are doubtful; see the notes after them.", "values": {"filled_shells": {"Bi 6s": {"electrons_per_atom": 1.8, "centre_eV": -9.72, "lower_mark_eV": -9.9, "upper_mark_eV": -9.4}, "Bi 6p": {"electrons_per_atom": 4.9, "centre_eV": -1.14, "lower_mark_eV": -2.3, "upper_mark_eV": -0.4}, "Sb 5s": {"electrons_per_atom": 1.7, "centre_eV": -8.2, "lower_mark_eV": -8.3, "upper_mark_eV": -7.5}, "Sb 5p": {"electrons_per_atom": 4.8, "centre_eV": -1.27, "lower_mark_eV": -2.3, "upper_mark_eV": -0.5}}, "shares_within_0.3_eV_of_the_valence_band_top_percent": {"Bi 6p": 61, "Sb 5p": 20, "Sr 4d": 16, "the rest": 3}, "shares_within_0.3_eV_of_the_conduction_band_bottom_percent": {"Sr 4d": 36, "Bi 6s": 10, "Sb 5s": 7, "Bi 6p": 4, "Sb 5p": 2, "the rest": 41}, "shares_of_the_highest_filled_state_percent": {"Bi 6p": 67, "Sb 5p": 21, "Sr 4d": 11, "the rest": 2}, "shares_of_the_lowest_empty_state_percent": {"Sr 4d": 17, "Bi 6s": 16, "Sb 5s": 11, "the rest": 56}}, "structure": {"cell": {"a": 8.302, "c": 4.904}, "sites": [["Na", "3f", 0.2383, 0, 0], ["Sr", "3g", 0.5854, 0, 0.5], ["Bi", "2c", "1/3", "2/3", 0], ["Sb", "1b", 0, 0, 0.5]], "relaxed_in": "r²SCAN+rVV10", "starting_structure": "a calculated one from the Open Quantum Materials Database"}, "ground_state": {"method": "r²SCAN+rVV10", "program": "our DFT code", "energy_above_hull_meV_per_atom": 2, "magnetic_order": "none"}, "notes_on_the_results": {"notes": ["The rest of the states lies in shells that aren't named, such as most elements' outer s, or in no orbital, as between the atoms. At the conduction-band bottom it is so large that the named shells are a poor description. Most metals' empty p shells aren't projected on, so their neighbours' counts and shares take in part of that weight."]}, "run_times": {"this_property": ["Our DFT code, r²SCAN+rVV10 single point with density of states, 2 runs (9 atoms, 80 k-points, 768-point k-mesh for the density of states): 20 to 22 s each on 16 vCPUs (Intel Xeon).", "Of these, the runs added for the analysis of the shells (methods run: r²SCAN+rVV10) used 5.9 vCPU-minutes.", "Of these, the runs added for the analysis of the band edges (methods run: r²SCAN+rVV10) used 5.3 vCPU-minutes.", "A calculation may also rest on runs that weren't added for it."]}}